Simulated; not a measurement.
{"formula": "Ir2InAl", "space_group": "P4/mmm", "property": "relaxed structure and formation energy", "method": {"name": "r²SCAN", "program": "our DFT code", "known_error": "On alloys and other crystals with few anions or none in our tests, it missed measured formation enthalpies by 0.05 eV per atom and volumes by 1.5% on average. Its competing phases and elements may have used any of our builds. Put on one zero, their energies agreed within 0.13 meV per atom in nine of ten, but about one magnetic run in fifty ended in another state."}, "notes": ["A learned potential took the relaxation's first steps, and DFT finished it. No distortion of lower symmetry was looked for, except any that an order of spins or orbitals brings, so the crystal may be unstable against one.", "The values with spin–orbit coupling rest on a further run, with no atom moved. All the others leave it out. In our tests on six compounds, our DFT code and VASP differed by 0.01 eV per atom on average in the coupling's effect on the formation energy.", "The hull is built from a list of measured and predicted phases of these elements, in the same method. Most of those were relaxed by a learned potential and then loosely by DFT, which in a few left the potential's cell as it was.", "In our tests the cohesive energies of 22 transition metals missed by 0.4 eV per atom on average, and a compound carries its elements' errors in proportion.", "The states at the Fermi level are averaged over about 0.1 eV.", "The formation energy is relative to fcc Ir, tetragonal In and fcc Al.", "Our list of phases has no other structure of this formula, so none was compared."], "structure": {"cell": {"a": 2.987, "c": 6.772}, "sites": [["Ir", "2g", 0, 0, 0.279], ["In", "1c", 0.5, 0.5, 0], ["Al", "1d", 0.5, 0.5, 0.5]], "relaxed_in": "r²SCAN", "before_relaxation": {"source": "a calculated one from the Alexandria database", "space_group": "P4/mmm", "cell": {"a": 3.005, "c": 6.862}, "sites": [["Ir", "2g", 0, 0, 0.2795], ["In", "1c", 0.5, 0.5, 0], ["Al", "1d", 0.5, 0.5, 0.5]]}}, "values": {"formation_energy_eV_per_atom": -0.582, "energy_above_hull_meV_per_atom": 42, "cohesive_energy_eV_per_atom": 5.64, "band_gap_eV": 0.0, "states_at_fermi_level_per_eV_per_atom": 0.32, "unenhanced_sommerfeld_coefficient_mJ_per_K2_per_mol_of_atoms": 0.75, "density_g_per_cm3": 14.46, "volume_Å3_per_atom": 15.11, "magnetic_order": "none", "formation_energy_with_spin_orbit_eV_per_atom": -0.555, "band_gap_with_spin_orbit_eV": 0.0, "states_at_fermi_level_with_spin_orbit_per_eV_per_atom": 0.32, "dimensions_of_bonding": 3, "is_polar": false, "nearest_neighbours_Å": {"Ir–Al": 2.59, "Ir–In": 2.83}, "neighbours": {"Ir": "4 Al at 2.59 Å, 4 In at 2.83 Å and 5 Ir at 2.99 Å", "In": "8 Ir at 2.83 Å and 4 In at 2.99 Å", "Al": "8 Ir at 2.59 Å and 4 Al at 2.99 Å"}, "shortest_distances_of_other_pairs_Å": {"In–Al": 3.39}, "lowest_mixture_of_other_formulas": [{"formula": "IrAl", "space_group": "Pm-3m", "share_of_atoms": 0.5, "formation_energy_eV_per_atom": -1.037, "structure_is_from": "the Materials Project"}, {"formula": "IrIn2", "space_group": "Fm-3m", "share_of_atoms": 0.375, "formation_energy_eV_per_atom": -0.282, "structure_is_from": "Alexandria"}, {"formula": "Ir", "share_of_atoms": 0.125}], "energy_above_that_mixture_meV_per_atom": 42}, "notes_on_the_results": {"notes": ["No lower state came from starting with parallel spins."]}, "run_times": {"relaxation_and_ground_state": ["The learned potential PET-MAD, first guess at the structure, which DFT may not use (4 atoms): 10 s on 4 vCPUs (Intel Xeon).", "Our DFT code, r²SCAN single point, 4 runs (4 atoms): from 5 s (576 k-points, light settings) to 8 s (576 k-points, spin-polarised, light settings) on 4 vCPUs (AMD EPYC), summing to 27 s.", "Our DFT code, r²SCAN relaxation (4 atoms, 576 k-points, 6 steps): 11 s on 4 vCPUs (AMD EPYC).", "Our DFT code, r²SCAN relaxation (4 atoms, 3,388 k-points, 6 steps): 12 s on 16 vCPUs (AMD EPYC).", "Our DFT code, r²SCAN single point with band energies (4 atoms, 648 k-points, bands at 325 k-points): 8 s on 4 vCPUs (AMD EPYC).", "Our DFT code, r²SCAN single point with density of states (4 atoms, 2,250 k-points): 15 s on 4 vCPUs (AMD EPYC).", "Our DFT code, r²SCAN+SOC single point with density of states (4 atoms, 2,250 k-points): 19 s on 16 vCPUs (AMD EPYC).", "Together these used 13 vCPU-minutes."]}}